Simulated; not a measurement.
{"formula": "La3As2O7Br", "space_group": "P4_2/mnm", "property": "electric field gradients and quadrupole couplings", "method": {"name": "r²SCAN", "program": "dft", "known_error": "In our tests on 74 crystals, 83 quadrupole couplings of various elements lay typically 10% from the measured ones, and within 25% four times in five, though small ones can be far off."}, "notes": ["The gradients are for atoms at rest. Vzz is the tensor's principal value of largest size. A coupling is the size of eQVzz/h, for the isotope's tabulated quadrupole moment Q (Stone, IAEA, INDC(NDS)-0833, 2021). A site's number counts its element's sites in the structure's order.", "The remaining notes are on the crystal's structure and ground state.", "The gap in r²SCAN is typically 20 to 30% too narrow, by our tests."], "structure": {"cell": {"a": 13.087, "c": 5.601}, "sites": [["La", "4f", 0.239, 0.239, 0], ["La", "8i", 0.0459, 0.6375, 0], ["As", "8i", 0.2867, 0.5288, 0], ["O", "4d", 0, 0.5, 0.25], ["O", "8i", 0.207, 0.4205, 0], ["O", "16k", 0.0931, 0.2806, 0.2645], ["Br", "4g", 0.1467, 0.8533, 0]], "relaxed_in": "r²SCAN", "starting_structure": "a calculated one from the Materials Project"}, "values": {"sites": {"La1": {"Vzz_1e21_V_per_m2": -32.0, "asymmetry": 0.07, "isotope": "139La", "quadrupole_coupling_size_MHz": 159, "highest_NQR_line_MHz": 34.2}, "La2": {"Vzz_1e21_V_per_m2": 3.05, "asymmetry": 0.19, "isotope": "139La", "quadrupole_coupling_size_MHz": 15.2, "highest_NQR_line_MHz": 3.24}, "As": {"Vzz_1e21_V_per_m2": -28.0, "asymmetry": 0.15, "isotope": "75As", "quadrupole_coupling_size_MHz": 211, "highest_NQR_line_MHz": 106}, "O1": {"Vzz_1e21_V_per_m2": -0.77, "asymmetry": 0.0, "isotope": "17O", "quadrupole_coupling_size_MHz": 0.476, "highest_NQR_line_MHz": 0.143}, "O2": {"Vzz_1e21_V_per_m2": 8.1, "asymmetry": 0.29, "isotope": "17O", "quadrupole_coupling_size_MHz": 5.01, "highest_NQR_line_MHz": 1.48}, "O3": {"Vzz_1e21_V_per_m2": 7.47, "asymmetry": 0.13, "isotope": "17O", "quadrupole_coupling_size_MHz": 4.62, "highest_NQR_line_MHz": 1.38}, "Br": {"Vzz_1e21_V_per_m2": 2.99, "asymmetry": 0.38, "Vzz_axis": "at right angles to c", "isotope": "79Br", "quadrupole_coupling_size_MHz": 22.3, "highest_NQR_line_MHz": 11.4}}}, "ground_state": {"method": "r²SCAN", "program": "dft", "energy_above_hull_meV_per_atom": 0, "magnetic_order": "none"}, "notes_on_the_results": {"notes": ["By Löwdin's projections, Br's p orbital along the axis of Vzz holds 1.77 electrons, and the two across it 1.84 each on average. These counts move charge from anions to cations, so they compare only between sites with like neighbours, and to about 0.03 electron. In our tests an imbalance of under 0.2 electron followed the gradient poorly."]}, "run_times": {"this_property": ["r²SCAN single point with electric field gradients (52 atoms, 63 k-points): 31 s on 16 vCPUs (AMD EPYC).", "r²SCAN single point (52 atoms, 63 k-points): 56 s on 16 vCPUs (AMD EPYC).", "Together these used 23 vCPU-minutes."]}}